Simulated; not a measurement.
{"formula": "Er3Cu4Sn4", "space_group": "C2/m", "property": "optical response and colour of a metal", "method": {"name": "r²SCAN", "program": "our DFT code", "known_error": "In our tests on 21 metals, its reflectance near 633 nm missed the measured one by 4 percentage points in the median, but by 19 to 28 in copper, TiN and AuAl₂, and in an earlier test by 38 in VN."}, "notes": ["The spectrum is that of independent particles, without local fields or spin–orbit coupling. The free electrons' damping isn't calculated, but taken as 0.1 eV. The transitions between bands are smeared by 0.1 eV, and their lifetimes, which would smooth peaks and dips, are left out.", "A reflectance is a flat surface's at normal incidence, and the colour is that of its mirror reflection in daylight. They and ε are means over polarisations. The film is free-standing and has that mean ε, and the sunlight is AM1.5G. The sphere is far smaller than the wavelength, and a value for a range is a mean over photon energy. The dip is the lowest clear local minimum from 390 to 750 nm, and its place is only rough.", "r²SCAN puts the filled d bands of Cu too high, so any transitions from them begin too low, in a true metal by some tenths of an eV. The 4f electrons of Er are held in the core, so every transition from or to them is missing.", "The lowest plasmon is taken as the first energy at which ε₁ rises through zero with an ε₂ under 2, or under 5 if that zero is sharp. The strongest peak of energy loss can lie far higher. Over 8 eV ε₁ often grazes zero, so the plasmon can be many eV wide, and another zero could have counted. Its energy hasn't been tested against measurement.", "The remaining notes are on the crystal's structure and ground state.", "Er is calculated as trivalent, with its 4f electrons held in the core, so their moment and levels are left out. Its PAW file is pslibrary's, regenerated with an added f projector that was set by agreement with VASP.", "r²SCAN puts grey tin, the reference for Sn, about 0.1 eV per atom too far below white tin, the metal (against the real difference in Mehl et al., arXiv:2010.07168). So a metal's formation energy can be about 0.1 eV too high for each Sn atom, as our fit to measured intermetallics also finds, with a wide scatter. That changes its energy above the hull only where elemental Sn is a competing phase.", "The ground state's values with spin–orbit coupling are our DFT code's without it, plus the changes that VASP finds in r²SCAN, since our DFT code can't add it with our PAW files that hold 4f electrons in the core."], "structure": {"cell": {"a": 16.008, "b": 4.399, "c": 6.91, "beta": 114.83}, "sites": [["Er", "2a", 0, 0, 0], ["Er", "4i", 0.1306, 0, 0.6464], ["Cu", "4i", 0.3151, 0, 0.6204], ["Cu", "4i", 0.3423, 0, 0.0207], ["Sn", "4i", 0.2173, 0, 0.1983], ["Sn", "4i", 0.4892, 0, 0.6923]], "relaxed_in": "r²SCAN", "starting_structure": "a calculated one from the Materials Project"}, "values": {"unscreened_plasma_energy_of_free_electrons_eV": 3.18, "least_unscreened_plasma_energy_over_polarisations_eV": 2.5, "polarisation_of_plasmon_and_onset": "in the direction in which the crystal conducts best", "lowest_plasmon_eV": 14.4, "interband_onset_eV": null, "reflectance_percent": {"450 nm": 51, "550 nm": 49, "633 nm": 48, "650 nm": 49}, "permittivity_at_633_nm": {"ε1": 6.8, "ε2": 18}, "dip_in_reflectance": {"wavelength_nm": 600, "reflectance_percent": 47}, "interband_ε2": {"0.5 eV": 28, "0.75 eV": 22, "1 eV": 18, "1.25 eV": 17, "1.5 eV": 23, "2 eV": 18, "3 eV": 18, "5 eV": 8.3}, "colour_CIELAB": {"L*": 75, "a*": -2, "b*": -2, "C*": 2}, "sunlight_absorbed_by_an_opaque_piece_percent": 49, "daylight_through_a_10_nm_film_percent": 22, "width_of_hyperbolic_range_eV": 0.0, "absorption_of_a_small_sphere_in_water_um2_per_um3": {"400 to 700 nm": 12, "700 to 1350 nm": 4.8}, "mean_interband_ε2_from_800_to_2500_nm": 21}, "ground_state": {"method": "r²SCAN", "program": "our DFT code", "energy_above_hull_meV_per_atom": 17, "magnetic_order_without_4f_moments": "none"}, "notes_on_the_results": {"notes": ["The free electrons' plasma energy is 3.18 eV (3.9 along b, 3.0 nearly perpendicular to the ab plane and 2.5 at 6° from a). The plasmon is given for light polarised in the direction in which the crystal conducts best. That polarisation's ε₁ first rises through zero at 0.98 eV, but with an ε₂ of 18 that is too damped to count as a plasmon. The lowest zero that is sharp, or has little loss, is the plasmon at 14.40 eV.", "Up to 8 eV, the mean ε₂ of the transitions between bands has a local peak of 25 at 1.6 eV. For light polarised in the direction in which the crystal conducts best, the ε₂ of the transitions between bands is already over 1 at 0.3 eV, the lowest energy that is looked at, so no onset is given. A clear window, in which it stays under 1 just above the plasmon, is looked for only where the plasmon lies under 5 eV.", "At 633 nm, depending on the polarisation, the reflectance runs from 46 to 50%, a contrast of 4 points.", "The absorption of a small sphere of it in water has no strong, clear peak between 0.5 and 5 eV, but rises to 64 μm² per μm³ by 5 eV. The sphere's plasmon needs ε₁ near −3.5 and a small ε₂.", "From 2.87 eV to 3.58 eV, ε₁ is negative for one polarisation and positive for another, and that is the widest of several such stretches. But to count as hyperbolic it has to be larger in size than ε₂ in both, and no such range is 0.05 eV wide. Within that stretch it comes nearest at 3.30 eV, where ε is −2.3 + 19i at 10° from c and 1.9 + 16i along b."]}, "run_times": {"this_property": ["Our DFT code, r²SCAN single point with independent-particle optics (11 atoms, 300 k-points, 79 empty bands): 23 min on 16 vCPUs (AMD EPYC)."]}}